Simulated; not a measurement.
{"formula": "Na2MnHf2Se6", "space_group": "C2/m", "property": "band gap", "method": {"name": "HSE06, without phonons or spin–orbit coupling, but for the values that name the coupling", "program": "dft", "known_error": "In our tests on eight chalcogenides of divalent manganese, HSE06 missed the measured gap by 0.3 eV on average, and was about 1 eV too narrow in the one oxide."}, "notes": ["Whether the gap is direct is judged in the zone of the magnetic cell, which is twice as large as the crystal's primitive cell and folds its bands.", "That is with the moments along c, and is only an estimate, since a magnet's band edges may be other states in the two methods.", "The remaining notes are on the crystal's structure and ground state.", "r²SCAN+rVV10 can choose the wrong magnetic order, or give one to a crystal that really has none."], "structure": {"cell": {"a": 6.628, "b": 11.546, "c": 7.258, "beta": 107.56}, "sites": [["Na", "4g", 0, 0.164, 0], ["Mn", "2c", 0, 0, 0.5], ["Hf", "4h", 0, 0.3329, 0.5], ["Se", "4i", 0.2676, 0, 0.2807], ["Se", "8j", 0.2427, 0.1693, 0.7203]], "relaxed_in": "r²SCAN+rVV10", "starting_structure": "a calculated one from the Alexandria database"}, "values": {"band_gap_eV": 1.91, "gap_type": "direct", "least_direct_gap_eV": 1.91, "band_gap_with_spin_orbit_eV": 1.9}, "ground_state": {"method": "r²SCAN+rVV10", "program": "dft", "energy_above_hull_meV_per_atom": 7, "band_gap_eV": 1.24, "band_gap_with_spin_orbit_eV": 1.24, "magnetic_order": "antiferromagnetic"}, "notes_on_the_results": {"notes": ["The gap with spin–orbit coupling is HSE06's, less the 0.01 eV that the coupling takes from the gap in r²SCAN+rVV10 on this structure."]}, "run_times": {"this_property": ["HSE06 single point with band energies (22 atoms, 18 k-points, bands at 9 k-points, spin-polarised): 90 s on 32 vCPUs (Intel Xeon)."]}}